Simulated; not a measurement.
{"formula": "Pd2PtAg", "space_group": "R-3m", "property": "plasma frequency and Fermi velocity", "method": {"name": "r²SCAN", "program": "The DFT code and BoltzTraP2 26.3.1", "known_error": "In our tests on 28 metals, its plasma frequencies missed the measured ones by 13% in the median and were mostly too high, most of all in the magnets Fe and FeSn, at 1.7 and 2.6 times the measured."}, "notes": ["BoltzTraP2 interpolated the bands from 6860 irreducible k-points. The sums over the Fermi surface are at 300 K, without spin–orbit coupling. The plasma frequency is Drude's, unscreened. All electrons are taken to have one mean free path λ, which isn't calculated. Correlations that make electrons heavier are left out.", "These are the figures of the magnetic order that is given, and can change much with that order."], "caution": "The crystal's structure or ground state is in some doubt; see the notes after the results.", "values": {"plasma_frequency_eV": 6.22, "rms_fermi_velocity_1e5_m_per_s": 4.82, "resistivity_times_mean_free_path_1e-16_ohm_m2": 7.81, "lowest_plasma_frequency_eV": 5.08, "highest_plasma_frequency_eV": 6.71, "resistivity_times_mean_free_path_along_best_axis_1e-16_ohm_m2": 6.46, "resistivity_times_mean_free_path_along_worst_axis_1e-16_ohm_m2": 13.5, "spin_polarisation_of_current_percent": 9}, "structure": {"cell": {"a": 2.78, "c": 27.759}, "sites": [["Pd", "6c", 0, 0, 0.2509], ["Pt", "3a", 0, 0, 0], ["Ag", "3b", 0, 0, 0.5]], "relaxed_in": "r²SCAN", "starting_structure": "a calculated one from the Alexandria database"}, "ground_state": {"method": "r²SCAN", "program": "dft", "energy_above_hull_meV_per_atom": 31, "magnetic_order": "ferromagnetic", "kind_of_order_is_decided_in_this_method": false}, "notes_on_the_results": {"notes": ["The plasma frequency is 6.71 eV in the ab plane and 5.08 along c, with a root mean square of 6.22.", "The resistivity times λ is 6.46 × 10⁻¹⁶ Ω m² in the ab plane and 13.5 along c, with a harmonic mean of 7.81.", "The mean plasma frequency is 4.58 eV for the majority spin and 4.20 eV for the minority spin, which add in squares. In these sums the two spins have 0.42 and 0.56 states per eV and atom, with root-mean-square velocities of 5.43 and 4.31 × 10⁵ m/s. With one relaxation time, the current's spin polarisation is 9%, in favour of the majority spin.", "The remaining notes are on the crystal's structure and ground state.", "The crystal lies 31 meV per atom above another structure of this formula, one from OQMD in space group Cmmm.", "The magnetic order is undecided, since the lowest states are too close to rank with confidence. DFT often gives a metal weak moments that the real one lacks, so this one's may not be real.", "Spin–orbit coupling takes the ground state's largest spin moment from 0.25 to 0.17 μB."]}, "run_times": {"this_property": ["r²SCAN single point with band energies, 21 runs (4 atoms, 3,456 k-points, spin-polarised): from 13 s (bands at 532 k-points) to 40 s (bands at 619 k-points) on 16 vCPUs (Intel Xeon), summing to 8.8 min.", "BoltzTraP2, band interpolation and Boltzmann transport, 4 runs (4 atoms, 18 bands): from 34 s (140 irreducible k-points) to 81 s (2,475 irreducible k-points) on 4 vCPUs (AMD EPYC), summing to 3.1 min.", "BoltzTraP2, band interpolation and Boltzmann transport (4 atoms, 18 bands, 6,860 irreducible k-points): 5.4 min on 32 vCPUs (AMD EPYC).", "Together these used 5.4 vCPU-hours."]}}